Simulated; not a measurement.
{"formula": "CrSe3", "space_group": "P2_1/m", "property": "effective masses", "method": {"name": "r²SCAN+rVV10 without spin–orbit coupling or phonons, as the bare bands' conductivity masses, averaged over each edge's carriers at 300 K", "program": "The DFT code and BoltzTraP2 26.3.1", "known_error": "Our tests don't cover masses that fail their checks, or that are from a gap under 0.1 eV."}, "notes": ["Carrier masses, by BoltzTraP2 on the DFT code's bands in r²SCAN+rVV10 without spin–orbit coupling, whose gap is 0.05 eV. They are averaged over the carriers in all of a band edge's valleys at 300 K, with one relaxation time. The figures in these notes are only a guide, and aren't given as values.", "Values are capped at 50 mₑ. A heavier mass is only rough, and the interpolation's noise can make it far too light.", "The remaining notes are on the crystal's structure and ground state.", "r²SCAN+rVV10 can choose the wrong magnetic order, or give one to a crystal that really has none."], "caution": "Some of these results are doubtful; see the notes after them.", "values": {"electron_mass_mₑ": null, "hole_mass_mₑ": null}, "structure": {"cell": {"a": 6.919, "b": 3.477, "c": 7.61, "beta": 96.18}, "sites": [["Cr", "2e", 0.2029, 0.25, 0.1419], ["Se", "2e", 0.5377, 0.25, 0.7392], ["Se", "2e", 0.8369, 0.25, 0.0944], ["Se", "2e", 0.8294, 0.25, 0.6175]], "relaxed_in": "r²SCAN+rVV10", "starting_structure": "a calculated one from the Alexandria database"}, "ground_state": {"method": "r²SCAN+rVV10", "program": "dft", "energy_above_hull_meV_per_atom": 106, "magnetic_order": "antiferromagnetic", "kind_of_order_is_decided_in_this_method": false}, "notes_on_the_results": {"notes": ["Electrons: 0.69 mₑ along b, 4.43 at 15° from [101] and 6.58 at 10° from [10−1], with a harmonic mean of 1.64. Their density-of-states mass, with all bands and valleys, is 4.44 mₑ. At the edge's own wavevector, the next band of its spin lies 0.23 eV higher. Among the states within 0.1 eV of the edge, that vertical distance falls to about 0.08 eV.", "Holes: 0.20 mₑ along b, 1.93 along a and 980 normal to the ab plane, with a harmonic mean of 0.55. Their density-of-states mass, with all bands and valleys, is 1.39 mₑ. At the edge's own wavevector, the next band of its spin lies 0.73 eV lower. Among the states within 0.1 eV of the edge, that vertical distance falls to about 0.55 eV.", "The magnetic cell is twice as large as the crystal's primitive cell. That folds the bands, so the next band can be the same one, brought from another wavevector.", "With a gap under 0.1 eV the masses are unsure, since a slight error in the levels could close it, or change a light mass greatly.", "The remaining notes are on the crystal's structure and ground state.", "Another structure of this formula, one built by analogy with a form of CrTe₃, in space group P2_1/c, lies 102 meV per atom below the crystal.", "The magnetic order is undecided, since the lowest states are too close to rank with confidence.", "Calculated moments can open a gap as narrow as this crystal's in one that is really a metal, as r²SCAN's do in TaSe₂, though a real gap may also be wider."]}, "run_times": {"this_property": ["r²SCAN+rVV10 single point with band energies, 7 runs (16 atoms, 252 k-points, spin-polarised): from 32 s (bands at 2 k-points) to 91 s (bands at 284 k-points) on 16 vCPUs (AMD EPYC), summing to 7.6 min.", "BoltzTraP2, band interpolation and Boltzmann transport (16 atoms, 8 bands, 803 irreducible k-points): 43 s on 4 vCPUs (AMD EPYC).", "Together these used 2.1 vCPU-hours."]}}